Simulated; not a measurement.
{"formula": "K4Rh3IrO8", "space_group": "R-3m", "property": "orbital make-up of the electronic states", "method": {"name": "r²SCAN, with Löwdin's projections of the states", "program": "our DFT code", "known_error": "In our tests on 61 crystals, our DFT code and VASP agreed within 0.05 eV on a centre and 1 point on a share nine times in ten, but another choice of orbitals often changes a share by 10 to 60% of itself, and typically moves a centre by 0.1 eV, or by 0.3 for an early metal's d and 0.7 for a metal's p."}, "notes": ["Our DFT code projects the states on free atoms' orbitals, made orthogonal by Löwdin's method, and our own script averages over energy, so counts and shares are approximate.", "A shell's centre is the mean energy of the middle 80% of its filled states, over all its element's atoms, and its marks are the means around their 10% and 90% points. Its count includes its share of the bonds, so a formally empty shell has one too.", "What a shell has below the lowest energy that is counted, as in the 2s bands of N, O and F, is left out, so its count can be short.", "Energies are from the valence-band top, and states are counted down to −12 eV, or −17 for K 3p. A shell may have gaps between its marks, so its centre is a mean and needn't be a level. Weight in a distant band can pull a mark far out, and the centre too.", "The shares of the highest filled and the lowest empty state are means over any states that are degenerate with them. Those within 0.3 eV can differ, since a flatter band nearby can outweigh that state.", "The rest of the states lies in shells that aren't named, such as most elements' outer s, or in no orbital, as between the atoms. Most metals' empty p shells aren't projected on, so their neighbours' counts and shares take in part of that weight.", "These states are calculated without spin–orbit coupling, which would split Ir 5d.", "The remaining notes are on the crystal's structure and ground state.", "In our tests on compounds of Rh, Ir, Pd, Pt or Au with oxygen or a halogen, the gap in r²SCAN was typically 30 to 50% narrower than HSE06's, which may itself be too wide.", "With spin–orbit coupling a gap in r²SCAN is usually too narrow, so it needn't be nearer the real one than the gap without."], "structure": {"cell": {"a": 6.431, "c": 16.952}, "sites": [["K", "3a", 0, 0, 0], ["K", "9e", 0.5, 0, 0], ["Rh", "9d", 0.5, 0, 0.5], ["Ir", "3b", 0, 0, 0.5], ["O", "6c", 0, 0, 0.2235], ["O", "18h", 0.1672, 0.8328, 0.5558]], "relaxed_in": "r²SCAN", "starting_structure": "a calculated one from the Alexandria database"}, "values": {"filled_shells": {"K 3p": {"electrons_per_atom": 5.9, "centre_eV": -14.12, "lower_mark_eV": -14.8, "upper_mark_eV": -13.8}, "Rh 4d": {"electrons_per_atom": 7.4, "centre_eV": -2.44, "lower_mark_eV": -6.1, "upper_mark_eV": -0.6}, "Ir 5d": {"electrons_per_atom": 7.1, "centre_eV": -2.24, "lower_mark_eV": -6.3, "upper_mark_eV": -0.1}, "O 2p": {"electrons_per_atom": 4.9, "centre_eV": -4.43, "lower_mark_eV": -6.4, "upper_mark_eV": -1.5}}, "shares_within_0.3_eV_of_the_valence_band_top_percent": {"Ir 5d": 43, "O 2p": 31, "Rh 4d": 21, "the rest": 4}, "shares_within_0.3_eV_of_the_conduction_band_bottom_percent": {"Rh 4d": 59, "O 2p": 27, "Ir 5d": 2, "the rest": 12}, "shares_of_the_highest_filled_state_percent": {"Rh 4d": 33, "O 2p": 31, "Ir 5d": 28, "the rest": 8}, "shares_of_the_lowest_empty_state_percent": {"Rh 4d": 57, "O 2p": 22, "Ir 5d": 3, "the rest": 18}}, "ground_state": {"method": "r²SCAN", "program": "our DFT code", "energy_above_hull_meV_per_atom": 13, "magnetic_order": "none"}, "notes_on_the_results": {"notes": ["The highest energy at which K 3p holds most of the states is −13.58 eV, and the next band begins 6.20 eV above that."]}, "run_times": {"this_property": ["Our DFT code, r²SCAN single point with density of states (16 atoms, 5×5×5 k-mesh, 11×11×11 k-mesh for the density of states): 21 s on 16 vCPUs (Intel Xeon)."]}}